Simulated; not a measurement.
{"formula": "Y4ZrN5", "space_group": "I4/m", "property": "surface energy and work function", "of": {"face": "(1 0 0)", "termination": "half a plane of ZrN, with YN at 0.74 Å beneath it as cut"}, "method": {"name": "r²SCAN on a slab", "program": "dft", "known_error": "In our r²SCAN tests, work functions were 0.2 eV too low on average and up to 0.7 (37 faces of 16 crystals), and five elements' mean surface energies within 21% of measurement; compounds' are untested."}, "notes": ["Those differ slightly, which adds to the error of any difference between the runs, and can by itself fail a check.", "The surface stress is rough: in our test on one face of a metal, it went from 0.8 to 1.9 N/m with the mesh and the thickness.", "The cut leaves half of one plane on each side, and a face that ends in a whole plane can have very different values.", "The cut breaks 21.8 Y–Y (3.40 to 3.42 Å), 16.3 Y–N (2.40 to 2.52 Å), 16.3 Y–Zr (3.41 Å) and 5.4 Zr–N (2.30 Å) bonds per nm², for the two new faces together.", "The slab is bare and stoichiometric. A learned potential (PET-OMat) chose its cut and starting positions, from which r²SCAN relaxed it. A reconstruction may have been missed, and no other thickness was tried."], "structure": {"cell": {"a": 7.617, "c": 4.824}, "sites": [["Y", "8h", 0.2008, 0.3996, 0], ["Zr", "2a", 0, 0, 0], ["N", "2b", 0, 0, 0.5], ["N", "8h", 0.0953, 0.7132, 0]], "relaxed_in": "r²SCAN", "starting_structure": "a calculated one from the Alexandria database", "slab": {"atoms": 60, "thickness_A": 11.4, "surface_cell": {"a": 4.82, "b": 15.23, "gamma": 90.0}}}, "values": {"surface_energy_J_per_m2": 1.74, "work_function_eV": 1.87, "tensile_surface_stress_averaged_over_directions_N_per_m": 0.8, "outer_atoms_move_out_from_slab_middle_A": {"Zr": -0.19, "N": -0.07}}, "ground_state": {"method": "r²SCAN", "program": "dft", "energy_above_hull_meV_per_atom": 9, "magnetic_order": "none"}, "notes_on_the_results": {"notes": ["Another cut of this face gives 1.64 J/m², as the mean of its two sides.", "Another cut of this face gives 1.71 J/m², as the mean of its two sides."]}, "run_times": {"this_property": ["The learned potential PET-OMat, first guess at the structure, which DFT may not use (10 atoms): 13 s on 4 vCPUs (Intel Xeon).", "The learned potential PET-OMat, screening and relaxations of candidate slabs, 3 runs (at most 112 atoms): from 42 s (1 face) to 2.6 min (14 faces) on 16 vCPUs, summing to 4.0 min.", "r²SCAN relaxation in a fixed cell, 2 runs (cell with vacuum, 6 steps): 1.9 min (50 atoms, 25 k-points) and 5.5 min (30 atoms, 40 k-points) on 4 vCPUs (Intel Xeon).", "r²SCAN single point, 3 runs: from 61 s (10 atoms, 1,872 k-points) to 7.2 min (50 atoms, 64 k-points, cell with vacuum) on 4 vCPUs, summing to 9.3 min.", "r²SCAN single point (10 atoms, 1,728 k-points): 51 s on 16 vCPUs (Intel Xeon Platinum 8488C).", "r²SCAN single point (30 atoms, 96 k-points, cell with vacuum): 5 s on one H100 GPU.", "r²SCAN relaxation in a fixed cell, 3 runs (cell with vacuum): from 40 s (30 atoms, 64 k-points, 7 steps) to 1.7 min (60 atoms, 24 k-points, 6 steps) on 16 vCPUs (AMD EPYC), summing to 3.6 min.", "r²SCAN single point (30 atoms, 144 k-points, cell with vacuum): 51 s on 16 vCPUs (AMD EPYC).", "r²SCAN single point, 3 runs: from 55 s (20 atoms, 864 k-points) to 2.0 min (60 atoms, 48 k-points, cell with vacuum) on 16 vCPUs (AMD EPYC), summing to 4.3 min.", "Together these used 4.8 vCPU-hours and 5 s of an H100.", "These runs were for 5 cuts of its faces together."]}}